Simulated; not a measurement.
{"formula": "Co2Sn3S3", "space_group": "R-3", "property": "spin–orbit splittings at the band edges", "method": {"name": "r²SCAN with spin–orbit coupling", "program": "dft", "known_error": "In our tests on 11 semiconductors with no atom heavier than tellurium, r²SCAN's split-off energies were typically 5% under the measured ones (in Carrier and Wei, arXiv:cond-mat/0403409), while its gaps are usually too narrow, and its spin splittings have had only one test against measurement (Sakano et al., arXiv:1205.3005)."}, "notes": ["The bands, and so the gap, were made self-consistent with spin–orbit coupling, with no atom moved.", "The crystal has an inversion, which with time reversal keeps every level twofold, so no band's spins are split.", "Coordinates of k are in the reciprocal axes of the conventional cell."], "structure": {"cell": {"a": 11.955, "c": 14.602}, "sites": [["Co", "6c", 0, 0, 0.2379], ["Co", "18f", -0.0003, 0.4944, 0.2372], ["Sn", "18f", 0.0106, 0.1714, 0.3399], ["Sn", "18f", 0.0617, 0.6058, 0.6059], ["S", "18f", 0.0114, 0.1744, 0.834], ["S", "18f", 0.0545, 0.6053, 0.1044]], "relaxed_in": "r²SCAN", "starting_structure": "a calculated one from the Alexandria database"}, "values": {"r²SCAN_gap_without_the_coupling_eV": 0.73, "r²SCAN_gap_with_the_coupling_eV": 0.73, "valence_top_at": "Γ", "conduction_bottom_at": "near k = (0.19, 0.07, 0.07)", "valence_spin_splitting_meV": 0, "valence_spin_splitting_coefficient_α_eV_Å": 0, "conduction_spin_splitting_meV": 0, "conduction_spin_splitting_coefficient_α_eV_Å": 0}, "ground_state": {"method": "r²SCAN", "program": "dft", "energy_above_hull_meV_per_atom": 0, "magnetic_order": "none"}, "notes_on_the_results": {"notes": ["Without the coupling, neither edge is a threefold level that lies clear of the other bands, so no split-off energy is given.", "The remaining notes are on the crystal's structure and ground state.", "At its size, the gap in r²SCAN is typically 20 to 40% too narrow, by our tests, and can be under half the real one."]}, "run_times": {"this_property": ["r²SCAN+SOC single point with band energies (32 atoms, 32 k-points, with a search for the band edges over many further k-points): 28 s on 16 vCPUs (AMD EPYC)."]}}